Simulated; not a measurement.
{"formula": "HfAl3", "space_group": "I4/mmm", "property": "relaxed structure and ground state", "method": {"name": "LDA", "program": "dft", "in_general": "The crystal is relaxed with density functional theory in a plane-wave PAW code, using LDA, the local density approximation, with spin. DFT starts from a learned potential's guess (PET-MAD or PET-OMat) where that lies near the starting structure, and from the starting structure too where the guess goes far. A few collinear magnetic orders are tried wherever a moment survives, and the relaxation keeps the starting symmetry unless such an order lowers it. All this is at 0 K, for perfectly ordered crystals, without zero-point energy, spin–orbit coupling, a Hubbard U or long-range dispersion forces.", "caveats": ["Its PAW files were made for PBE, and in tests two programs' LDA formation energies typically differed by 0.01 eV per atom, and by 0.02 in oxides."]}, "structure": {"cell": {"a": 3.929, "c": 16.893}, "sites": [["Hf", "4e", 0, 0, 0.1193], ["Al", "4c", 0, 0.5, 0], ["Al", "4d", 0, 0.5, 0.25], ["Al", "4e", 0, 0, 0.3751]], "relaxed_in": "LDA", "starting_structure": "a calculated one from the Materials Project", "before_relaxation": {"space_group": "I4/mmm", "cell": {"a": 3.97, "c": 17.086}, "sites": [["Hf", "4e", 0, 0, 0.1194], ["Al", "4c", 0, 0.5, 0], ["Al", "4d", 0, 0.5, 0.25], ["Al", "4e", 0, 0, 0.3751]]}}, "values": {"volume_Å3_per_atom": 16.3, "density_g_per_cm3": 6.61, "formation_energy_eV_per_atom": -0.428, "band_gap_eV": 0.0, "magnetic_order": "none"}, "notes_on_the_results": {"notes": ["Relaxed HfAl₃: space group I4/mmm, 8 atoms in the primitive cell, 16.30 Å³ per atom, 6.61 g/cm³", "Neighbours: Hf has 12 Al (4 at 2.78, 4 at 2.81 and 4 at 2.96 Å) [cuboctahedron]. Al1 has 8 Al (4 at 2.78 and 4 at 2.88 Å) and 4 Hf at 2.81 Å [cuboctahedron]. Al2 has 8 Al (4 at 2.78 and 4 at 2.89 Å) and 4 Hf at 2.96 Å [cuboctahedron]. Al3 has 4 Hf at 2.78 Å and 8 Al (4 at 2.88 and 4 at 2.89 Å) [cuboctahedron]. The shortest Hf–Hf distance is 3.93 Å.", "Formation energy: −0.428 eV per atom, from hcp Hf (space group P6_3/mmc) and fcc Al (space group Fm-3m).", "Magnetism: no moments survive from a start with parallel spins.", "Band gap (LDA): none, so it is a metal. The density of states at the Fermi level, averaged over about 0.1 eV, is 0.28 per eV per atom."]}, "run_times": {"this_calculation": ["The learned potential PET-MAD, first guess at the structure, which DFT may not use (8 atoms): 7 s on 4 vCPUs (AMD EPYC).", "LDA single point, 4 runs (8 atoms): from 3 s (243 k-points, light settings) to 5 s (675 k-points) on 4 vCPUs (AMD EPYC), summing to 16 s.", "LDA relaxation (8 atoms, 400 k-points, 6 steps): 7 s on 4 vCPUs (AMD EPYC).", "LDA single point with band energies (8 atoms, 400 k-points, bands at 157 k-points): 7 s on 4 vCPUs (AMD EPYC).", "Together these used 2.5 vCPU-minutes."]}}